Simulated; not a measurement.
{"formula": "Mg3ZnO4", "space_group": "R-3m", "property": "Seebeck coefficient against doping and temperature", "of": {"carriers": "holes"}, "method": {"name": "Boltzmann equation at a constant relaxation time, on r²SCAN's bands with spin–orbit coupling", "program": "The DFT code and BoltzTraP2 26.3.1", "known_error": "In our only tests with gaps over 1 eV in r²SCAN, on three oxides and TiCoSb, whose gaps reach 2.2 eV, it fell short of all 14 measured coefficients, typically by a third. Our checks add no k-points between the lines that a note describes, so a value can occasionally be off by several times what they show, above all where many bands cross near an edge, as in a supercell."}, "notes": ["Each mass is that of one parabolic band with as many holes and the same conductivity or Seebeck coefficient.", "While one sign of carrier conducts, the coefficient depends on how the relaxation time changes with energy, and not on its length. The second set of values has scattering in proportion to the density of states, which in doped crystals missed measurements by more, nearly always falling short, and sometimes had the wrong sign.", "Doping only moves the Fermi level in the static crystal's bands, which is crude at 10²¹ per cm³. Phonon drag and polarons are left out, and whether the crystal can be so doped or so heated isn't calculated.", "The remaining notes are on the crystal's structure and ground state.", "The gap in r²SCAN is typically 20 to 30% too narrow, by our tests."], "caution": "Some of these results are doubtful; see the notes after them.", "values": {"net_doping_per_cm3": [1e+18, 1e+19, 1e+20, 1e+21], "seebeck_coefficient_microvolt_per_K": {"300 K": [700, 501, 304, 117], "600 K": [780, 582, 384, 194], "900 K": [841, 642, 445, 253]}, "seebeck_coefficient_with_scattering_by_density_of_states_microvolt_per_K": {"300 K": [676, 478, 283, 98], "600 K": [738, 540, 342, 145], "900 K": [779, 581, 382, 186]}, "seebeck_coefficient_by_axis_microvolt_per_K": {"a": {"300 K": [701, 502, 305, 115], "600 K": [772, 573, 375, 183], "900 K": [825, 626, 428, 235]}, "c": {"300 K": [660, 462, 270, 168], "600 K": [932, 734, 539, 364], "900 K": [980, 782, 583, 382]}}, "conductivity_over_relaxation_time_1e18_per_ohm_m_s": {"300 K": [0.0089, 0.089, 0.89, 8.6], "600 K": [0.0082, 0.082, 0.82, 7.9], "900 K": [0.0072, 0.072, 0.71, 6.9]}, "conductivity_over_relaxation_time_by_axis_1e18_per_ohm_m_s": {"a": {"300 K": [0.013, 0.13, 1.3, 13], "600 K": [0.012, 0.12, 1.2, 11], "900 K": [0.0096, 0.096, 0.96, 9.1]}, "c": {"300 K": [0.00088, 0.0087, 0.082, 0.6], "600 K": [0.0012, 0.012, 0.13, 1.5], "900 K": [0.0023, 0.023, 0.23, 2.5]}}, "fermi_level_below_the_valence_band_top_eV": {"300 K": [-0.15, -0.09, -0.03, 0.06], "600 K": [-0.35, -0.23, -0.11, 0.03], "900 K": [-0.58, -0.4, -0.22, -0.02]}, "conductivity_mass_in_electron_masses": {"300 K": [3.2, 3.2, 3.2, 3.3], "600 K": [3.4, 3.4, 3.5, 3.6], "900 K": [3.9, 3.9, 3.9, 4.1]}, "seebeck_mass_in_electron_masses": {"300 K": [4.9, 4.9, 4.9, 4.3], "600 K": [4.6, 4.6, 4.6, 4.6], "900 K": [4.9, 4.9, 4.9, 5.0]}, "highest_power_factor_over_relaxation_time_1e10_W_per_m_K2_s": {"300 K": 13, "600 K": 30, "900 K": 44}, "doping_at_that_power_factor_per_cm3": {"300 K": 6e+20, "600 K": 1e+21, "900 K": 1e+21}, "seebeck_coefficient_at_that_power_factor_microvolt_per_K": {"300 K": 160, "600 K": 194, "900 K": 253}, "gap_of_these_bands_eV": 4.12}, "structure": {"cell": {"a": 2.987, "c": 29.208}, "sites": [["Mg", "3a", 0, 0, 0], ["Mg", "6c", 0, 0, 0.2503], ["Zn", "3b", 0, 0, 0.5], ["O", "6c", 0, 0, 0.1237], ["O", "6c", 0, 0, 0.3748]], "relaxed_in": "r²SCAN", "starting_structure": "a calculated one from the Materials Project"}, "ground_state": {"method": "r²SCAN", "program": "dft", "energy_above_hull_meV_per_atom": 26, "magnetic_order": "none"}, "notes_on_the_results": {"notes": ["The bands have a gap of 4.12 eV, against a gap of 4.12 eV without spin–orbit coupling.", "Within 0.3 eV of their top, the valence bands have maxima at the zone-boundary point k = (0, 0, 1.5) (one valley, shared by 2 bands). Here k is in the reciprocal axes of the conventional cell. Valleys with a barrier of under 15 meV between them count as one. Where two bands cross, the interpolation can make the crossing look like a valley.", "The sums count the calculated bands' states within 1.2 eV of the band edges, with BoltzTraP2's limit on the Fermi function's argument (fd._FD_XMAX) set to 60. For the second set, our script finds the mean squared velocity at each energy in bins of 0.005 meV, on up to eight randomly shifted k-meshes.", "BoltzTraP2 interpolated the bands from 414 k-points that symmetry leaves distinct, and misses further points near the edges by about 1 meV. The crystal's lattice planes lie up to 9.7 Å apart, so each k-point near a band edge was put on a line of 12 across the zone, at right angles to those planes. As a check, the sums were repeated with lines of half as many, and with a Fourier series that is smoother from one line to the next, each time with other random shifts. That changes the given tables of Seebeck coefficients and conductivities by 1% or less, with a coefficient's size taken as at least 86 μV/K and at most 500.", "The values without an axis are for grains of all orientations side by side. It can conduct under 5% as well along c as it does at best, so the coefficient there is of little use.", "The highest power factor is sought among the dopings of 10¹⁷ to 10²¹ per cm³ that give the coefficient the carriers' own sign, and leave the Fermi level within 0.5 eV of the gap. At 600 and 900 K it is still rising at one of those limits."]}, "run_times": {"this_property": ["r²SCAN+SOC single point with band energies, 2 runs (8 atoms, 128 k-points): 5 s (bands at 72 k-points) and 5 s (bands at 54 k-points) on 16 vCPUs (AMD EPYC).", "r²SCAN+SOC single point with band energies (8 atoms, 128 k-points, bands at 19 k-points): 10 s on 4 vCPUs (AMD EPYC).", "r²SCAN+SOC single point with band energies, 2 runs (8 atoms, 128 k-points): 20 s (bands at 148 k-points) and 22 s (bands at 147 k-points) on 4 vCPUs (Intel Xeon).", "BoltzTraP2, band interpolation and Boltzmann transport, 3 runs (8 atoms, 10 bands): from 18 s (242 irreducible k-points) to 20 s (414 irreducible k-points) on 4 vCPUs (AMD EPYC), summing to 56 s.", "BoltzTraP2, band interpolation and search for valleys (8 atoms, 10 bands, 125 irreducible k-points): 6 s on 4 vCPUs (Intel Xeon).", "Together these used 10 vCPU-minutes."]}}